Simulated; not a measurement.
{"formula": "Y2Ni2Ir5", "space_group": "R-3m", "property": "relaxed structure and formation energy", "method": {"name": "r²SCAN", "program": "our DFT code", "known_error": "On alloys and other crystals with few anions or none in our tests, it missed measured formation enthalpies by 0.05 eV per atom and volumes by 1.5% on average. Its competing phases and elements may have used any of our builds. Put on one zero, their energies agreed within 0.13 meV per atom in nine of ten, but about one magnetic run in fifty ended in another state."}, "notes": ["A learned potential took the relaxation's first steps, and DFT finished it. No distortion of lower symmetry was looked for, except any that an order of spins or orbitals brings, so the crystal may be unstable against one.", "The values with spin–orbit coupling rest on a further run, with no atom moved. All the others leave it out. In our tests on six compounds, our DFT code and VASP differed by 0.01 eV per atom on average in the coupling's effect on the formation energy.", "The hull is built from a list of measured and predicted phases of these elements, in the same method. Most of those were relaxed by a learned potential and then loosely by DFT, which in a few left the potential's cell as it was.", "In our tests the cohesive energies of 22 transition metals missed by 0.4 eV per atom on average, and a compound carries its elements' errors in proportion.", "The states at the Fermi level are averaged over about 0.1 eV.", "A label such as Y1 counts that element's sites, in the structure's order.", "The formation energy is relative to hcp Y (ferromagnetic in r²SCAN, unlike the real metal; the moments lower that metal by about 40 meV per Y atom), ferromagnetic fcc Ni and fcc Ir.", "Our list of phases has no other structure of this formula, so none was compared."], "values": {"formation_energy_eV_per_atom": -0.6, "energy_above_hull_meV_per_atom": 0, "cohesive_energy_eV_per_atom": 6.51, "band_gap_eV": 0.0, "states_at_fermi_level_per_eV_per_atom": 0.87, "unenhanced_sommerfeld_coefficient_mJ_per_K2_per_mol_of_atoms": 2.05, "density_g_per_cm3": 14.16, "volume_Å3_per_atom": 16.37, "magnetic_order": "none", "formation_energy_with_spin_orbit_eV_per_atom": -0.611, "band_gap_with_spin_orbit_eV": 0.0, "states_at_fermi_level_with_spin_orbit_per_eV_per_atom": 0.84, "dimensions_of_bonding": 3, "is_polar": false, "nearest_neighbours_Å": {"Ni–Ir": 2.5, "Ir–Ir": 2.6, "Y–Ir": 3.01, "Y–Ni": 3.03}, "neighbours": {"Y1": "12 Ir (6 at 3.01, 3 at 3.11 and 3 at 3.27 Å) and 4 Y (3 at 3.34 and 1 at 3.63 Å)", "Y2": "6 Ni at 3.03 Å, 12 Ir (6 at 3.22 and 6 at 3.38 Å) and 2 Y at 3.63 and 3.74 Å", "Ni1 and Ni2": "6 Ir at 2.50 to 2.52 Å, 3 Ni at 3.02 Å and 3 Y at 3.03 Å", "Ir1": "6 Ir at 2.67 Å and 6 Y at 3.11 Å [icosahedron]", "Ir2": "4 Ni (2 at 2.51 and 2 at 2.52 Å), 4 Ir at 2.62 Å and 4 Y at 3.22 Å [icosahedron]", "Ir3": "2 Ni at 2.50 and 2.51 Å, 5 Ir (2 at 2.60, 2 at 2.64 and 1 at 2.67 Å) and 5 Y (2 at 3.01, 1 at 3.27 and 2 at 3.38 Å) [icosahedron]"}, "lowest_mixture_of_other_formulas": [{"formula": "Y3Ni2Ir7", "space_group": "R-3m", "share_of_atoms": 0.889, "formation_energy_eV_per_atom": -0.674, "structure_is_from": "Alexandria"}, {"formula": "NiIr", "space_group": "I4_1/amd", "share_of_atoms": 0.074, "formation_energy_eV_per_atom": -0.021, "structure_is_from": "Alexandria"}, {"formula": "Ni", "share_of_atoms": 0.037}], "energy_above_that_mixture_meV_per_atom": 0}, "structure": {"cell": {"a": 5.237, "c": 37.224}, "sites": [["Y", "6c", 0, 0, 0.3523], ["Y", "6c", 0, 0, 0.4498], ["Ni", "6c", 0, 0, 0.1125], ["Ni", "6c", 0, 0, 0.2205], ["Ir", "3a", 0, 0, 0], ["Ir", "9d", 0.5, 0, 0.5], ["Ir", "18h", 0.1655, 0.8345, 0.7257]], "relaxed_in": "r²SCAN", "before_relaxation": {"source": "a guess, made by putting other elements into another crystal's structure, and relaxing or resizing it with learned potentials", "space_group": "R-3m", "cell": {"a": 5.247, "c": 37.239}, "sites": [["Y", "6c", 0, 0, 0.3523], ["Y", "6c", 0, 0, 0.4497], ["Ni", "6c", 0, 0, 0.1127], ["Ni", "6c", 0, 0, 0.2206], ["Ir", "3a", 0, 0, 0], ["Ir", "9d", 0.5, 0, 0.5], ["Ir", "18h", 0.1656, 0.8344, 0.7257]]}}, "notes_on_the_results": {"notes": ["The relaxed crystal is itself among the listed phases, one built by analogy with a form of Ce₂Ir₅B₂.", "No lower state came from starting with parallel or opposed spins."]}, "run_times": {"relaxation_and_ground_state": ["The learned potential PET-OMat, first guess at the structure, which DFT may not use (18 atoms): 14 s on 4 vCPUs (AMD EPYC).", "Our DFT code, r²SCAN single point, 4 runs (18 atoms): from 9 s (121 k-points, light settings) to 21 s (49 k-points, spin-polarised) on 4 vCPUs, summing to 69 s.", "Our DFT code, r²SCAN single point, 9 runs: from 12 s (18 atoms, 121 k-points, spin-polarised, light settings) to 37 s (36 atoms, 72 k-points, spin-polarised, light settings) on 16 vCPUs, summing to 3.0 min.", "Our DFT code, r²SCAN relaxation (18 atoms, 144 k-points, 5 steps): 23 s on 16 vCPUs (AMD EPYC).", "Our DFT code, r²SCAN single point with band energies (18 atoms, 200 k-points, bands at 88 k-points): 27 s on 16 vCPUs (Intel Xeon).", "Our DFT code, r²SCAN single point with density of states (18 atoms, 100 k-points, 800-point k-mesh for the density of states): 29 s on 16 vCPUs (Intel Xeon).", "Our DFT code, r²SCAN+SOC single point with density of states (18 atoms, 100 k-points, 800-point k-mesh for the density of states): 1.7 min on 16 vCPUs (Intel Xeon).", "Together these used 1.7 vCPU-hours."]}}